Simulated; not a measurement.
{"formula": "Pt2SnS6", "space_group": "C2/m", "property": "phonon spectrum", "method": {"name": "harmonic phonons by finite displacements in r²SCAN+rVV10", "program": "The DFT code for the forces and phonopy 4.13 for the interpolation, with our own scripts for the force constants and sums", "known_error": "In our tests of r²SCAN on insulators without moments, the highest optical frequency at Γ, without any longitudinal shift, was typically 1.3% from the measured one (91 crystals) and the entropy at 298 K 1.2% (62), with nine in ten within about 6 and 4%, but one soft polar mode was 30% too low."}, "notes": ["The force constants are from frozen waves at 6 distinct wavevectors, on a superlattice that is at least 7 Å across.", "The LO–TO splitting is from Born charges and ε∞ found by perturbation theory with r²SCAN.", "The sums over the modes are given whether or not the crystal survives to each temperature, and leave out anharmonicity and thermal expansion.", "An instability between the calculated wavevectors could be missed, as could a weak one to a uniform strain.", "The Debye temperature is that of a Debye spectrum with the same mean frequency, and can lie far from the usual one, which rests on the sound waves.", "The dispersion's lines are in the reciprocal axes of the conventional cell, and run from Γ up to the wave that doubles the primitive cell. A point with * is interpolated, which is least sure for the lowest branches, and can make a real mode imaginary. At ζ = 0 the longitudinal modes have their shift for that direction. On a superlattice under 10 Å across, a low mode with * can be off by half or more, as one was in our test of HfVGe.", "Wavevectors q are in the reciprocal axes of the conventional cell.", "The values leave out spin–orbit coupling.", "The remaining notes are on the crystal's structure and ground state.", "The gap in r²SCAN+rVV10 is typically 20 to 30% too narrow, by our tests."], "caution": "Some of these results are doubtful; see the notes after them.", "values": {"has_imaginary_modes": false, "highest_frequency_cm-1": 358, "optical_frequencies_at_gamma_cm-1": [81, 88, 93, 107, 159, 161, 228, 243, 266, 279, 282, 290, 292, 301, 306, 307, 308, 318, 322, 328, 330, 339, 351, 356], "frequencies_at_zone_boundary_cm-1": {"q = (1, 0, 1/2)": [25, 26, 45, 78, 84, 95, 107, 157, 160, 226, 244, 264, 275, 288, 291, 292, 294, 310, 311, 312, 317, 319, 326, 333, 343, 348, 358], "q = (0, 0, 1/2)": [31, 37, 52, 58, 84, 99, 109, 118, 194, 225, 247, 254, 290, 292, 294, 300, 306, 307, 307, 311, 313, 321, 328, 334, 338, 349, 357], "q = (1, 0, 0)": [44, 46, 57, 62, 84, 99, 108, 120, 191, 223, 247, 251, 290, 291, 293, 296, 300, 309, 310, 312, 315, 320, 323, 338, 338, 347, 357], "q = (1/2, 1/2, 1/2)": [75, 103, 108, 123, 129, 145, 175, 185, 189, 251, 265, 267, 277, 281, 287, 299, 303, 308, 310, 313, 320, 321, 325, 329, 333, 351, 352], "q = (1/2, 1/2, 0)": [76, 105, 106, 124, 130, 144, 173, 185, 192, 251, 260, 268, 278, 284, 287, 299, 305, 306, 310, 310, 321, 323, 325, 327, 333, 350, 353]}, "dispersion_cm-1": {"(ζ, 0, 0)": {"ζ = 0": [0, 0, 0, 81, 88, 93, 107, 161, 162, 228, 243, 267, 279, 290, 292, 292, 301, 306, 307, 308, 319, 322, 330, 334, 339, 351, 356], "ζ = 1/2*": [28, 32, 49, 59, 81, 103, 115, 128, 184, 225, 245, 257, 287, 290, 293, 293, 301, 308, 309, 309, 317, 321, 325, 337, 339, 349, 357], "ζ = 1": [44, 46, 57, 62, 84, 99, 108, 120, 191, 223, 247, 251, 290, 291, 293, 296, 300, 309, 310, 312, 315, 320, 323, 338, 338, 347, 357]}, "(0, ζ, 0)": {"ζ = 0": [0, 0, 0, 81, 88, 99, 107, 159, 161, 228, 251, 266, 279, 282, 290, 296, 301, 306, 307, 318, 322, 323, 328, 330, 339, 351, 356], "ζ = 1/2*": [77, 105, 105, 125, 128, 145, 173, 187, 189, 252, 258, 273, 276, 280, 288, 300, 304, 306, 310, 311, 321, 323, 323, 330, 331, 350, 354], "ζ = 1": [44, 46, 57, 62, 84, 99, 108, 120, 191, 223, 247, 251, 290, 291, 293, 296, 300, 309, 310, 312, 315, 320, 323, 338, 338, 347, 357]}, "(0, 0, ζ)": {"ζ = 0": [0, 0, 0, 81, 88, 93, 107, 161, 168, 228, 243, 266, 279, 290, 292, 301, 302, 306, 307, 308, 320, 322, 330, 334, 340, 351, 356], "ζ = 1/4*": [13, 28, 46, 60, 79, 103, 114, 132, 187, 226, 245, 258, 288, 290, 292, 299, 305, 307, 308, 308, 317, 323, 328, 335, 339, 350, 357], "ζ = 1/2": [31, 37, 52, 58, 84, 99, 109, 118, 194, 225, 247, 254, 290, 292, 294, 300, 306, 307, 307, 311, 313, 321, 328, 334, 338, 349, 357]}}, "density_of_states": {"bin_width_cm-1": 20, "percent_of_modes": [0, 1, 3, 4, 4, 7, 4, 3, 4, 3, 0, 1, 5, 6, 15, 16, 16, 8]}, "mean_frequency_cm-1": 241, "mean_frequency_by_element_cm-1": {"Pt": 156, "Sn": 145, "S": 286}, "debye_temperature_of_the_mean_frequency_K": 463, "widest_gap_cm-1": 29, "branch_groups": [{"branches": 9, "range_cm-1": [0, 194], "kinetic_energy_percent": {"Pt": 54, "Sn": 27, "S": 19}}, {"branches": 18, "range_cm-1": [223, 358], "kinetic_energy_percent": {"S": 91}}], "zero_point_energy_meV_per_atom": 44.9, "vibrational_free_energy_meV_per_atom": {"50 K": 44, "100 K": 42, "200 K": 29, "298 K": 7, "600 K": -102, "1000 K": -305}, "vibrational_entropy_J_per_K_mol_atoms": {"50 K": 2.2, "100 K": 7.1, "200 K": 17.6, "298 K": 25.9, "600 K": 42.1, "1000 K": 54.6}, "isochoric_heat_capacity_J_per_K_mol_atoms": {"50 K": 4.1, "100 K": 10.7, "200 K": 19.1, "298 K": 22.0, "600 K": 24.2, "1000 K": 24.7}, "isochoric_specific_heat_at_298_K_J_per_g_K": 0.282, "mean_on_site_force_constant_N_per_m": {"Pt": 363, "Sn": 193, "S": 163}, "rms_displacement_along_one_axis_at_298_K_Å": {"Pt": 0.07, "Sn": 0.09, "S": 0.085}, "rms_displacement_along_one_axis_at_0_K_Å": {"Pt": 0.028, "Sn": 0.037, "S": 0.047}, "rms_displacement_by_axis_at_298_K_Å": {"Pt": {"a": 0.085, "b": 0.059, "c": 0.073}, "Sn": {"a": 0.117, "b": 0.071, "c": 0.088}, "S": {"a": 0.093, "b": 0.079, "c": 0.087}}}, "structure": {"cell": {"a": 11.417, "b": 3.579, "c": 9.937, "beta": 113.78}, "sites": [["Pt", "4i", 0.3312, 0, 0.6641], ["Sn", "2a", 0, 0, 0], ["S", "4i", 0.0165, 0, 0.2647], ["S", "4i", 0.3206, 0, 0.42], ["S", "4i", 0.3257, 0, 0.9016]], "relaxed_in": "r²SCAN+rVV10", "starting_structure": "a calculated one from the Alexandria database"}, "ground_state": {"method": "r²SCAN+rVV10", "program": "dft", "energy_above_hull_meV_per_atom": 0, "magnetic_order": "none"}, "notes_on_the_results": {"notes": ["The optical frequencies at Γ are without the shift of the longitudinal modes, which takes none above the highest.", "The zone's boundary is listed only where a wave doubles the cell. The softest mode there has 55% of its kinetic energy on Pt, 27% on S and 18% on Sn, and moves the atoms mostly along b.", "The displacements are rough, since they rest on long waves that slide layers, chains or molecules past one another."]}, "run_times": {"this_property": ["r²SCAN+rVV10 single point, 81 runs: from 9 s to 22 s (both of those: 9 atoms, 168 k-points) on 16 vCPUs (AMD EPYC), summing to 20 min.", "r²SCAN DFPT permittivity and Born charges with their ground state (9 atoms, 120 k-points, further k-points of its own for the field's response): 32 s on 16 vCPUs (AMD EPYC).", "phonopy, phonon spectrum and thermal properties from given force constants (9 atoms): 4 s on 4 vCPUs (AMD EPYC).", "phonopy, phonon density of states from given force constants (9 atoms): 3 s on 4 vCPUs (AMD EPYC).", "phonopy, phonon dispersion from given force constants (9 atoms): 2 s on 4 vCPUs (AMD EPYC).", "Together these used 5.4 vCPU-hours."]}}